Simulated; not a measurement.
{"formula": "Ti3PtO", "space_group": "I4/mcm", "property": "magnetic moments under pressure", "method": {"name": "r²SCAN, from cells of slightly less and more volume with the shape and atoms relaxed, at 0 K", "program": "dft", "known_error": "In our tests of r²SCAN on three strongly magnetic metals, the net moment's fall with pressure was within 12% of the measured one in two of them, but three times too small in YFe₂, and in 29 crystals whose d ln m/d ln V was 1 or more, another meta-GGA found no magnetic order in half, and typically differed by a factor of two in the rest."}, "notes": ["The values leave out spin–orbit coupling."], "caution": "Some of these results are doubtful; see the notes after them.", "values": {"log_moment_slope_with_log_volume": null, "hydrostatic_bulk_modulus_GPa": 194}, "structure": {"cell": {"a": 5.682, "c": 8.415}, "sites": [["Ti", "4a", 0, 0, 0.25], ["Ti", "8h", 0.2077, 0.7077, 0], ["Pt", "4b", 0, 0.5, 0.25], ["O", "4c", 0, 0, 0]], "relaxed_in": "r²SCAN", "starting_structure": "a calculated one, made by putting other elements into a structure from the Materials Project or the Crystallography Open Database and relaxing it with the learned potential PET-OMat"}, "ground_state": {"method": "r²SCAN", "program": "dft", "energy_above_hull_meV_per_atom": 0, "magnetic_order": "ferromagnetic"}, "notes_on_the_results": {"notes": ["With 2% less and more volume (steps of 0.02 in ln V), and the shape and atoms relaxed, in the same magnetic order, the pressure changes by +4.10 and −3.64 GPa, which is a bulk modulus of 194 GPa. Each 1% of volume changes a by 0.26% and c by 0.48%.", "The integral of the spin density's size, which is 0.23 μB per atom, changes by −3.47% when squeezed and by +6.03% when stretched. Those make no single slope, as where the spin state changes. The squeezed side alone gives a d ln m/d ln V of 1.73 and the stretched side 3.01, and neither counts as a result.", "The remaining notes are on the crystal's structure and ground state.", "DFT often gives a metal weak moments that the real one lacks, so this one's may not be real."]}, "run_times": {"this_property": ["r²SCAN relaxation in a fixed cell, 7 runs (10 atoms, 9×9×9 k-mesh, spin-polarised): from 8 s (1 step) to 22 s (3 steps) on 16 vCPUs, summing to 95 s."]}}